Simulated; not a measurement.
{"formula": "In2Te3", "space_group": "Imm2", "property": "the gap in a hybrid whose exact exchange follows the crystal's screening at every distance", "method": {"name": "a range-separated dielectric-dependent hybrid, starting from the crystal as relaxed in r²SCAN+rVV10", "program": "dft", "run_in": "DD-RSH-CAM with spin–orbit coupling", "in_general": "DD-RSH-CAM (Chen et al., 2018, Phys. Rev. Materials 2, 073803) has full exact exchange at short range, and at long range a share 1/ε∞, by r²SCAN. Elements beyond Ni bring spin–orbit coupling, except beside some lanthanides. Zero-point motion is omitted. On 37 semiconductors without O or Cu, at measured cells, its mean error was 0.16 eV, and plain HSE06's 0.22. Many oxides' gaps are 0.5 to 1 eV too wide. The DFT code gives the permittivity, the screening and the levels. Our own scripts fit the range, and find the band edges, taking levels between the k-mesh's points from a like hybrid of shorter range.", "caveats": ["The real crystal is zinc blende with a third of its In sites empty, at random or in a large superstructure. This is a small ordered model of it, in Imm2."]}, "values": {"band_gap_by_DD-RSH-CAM_in_eV": 1.02, "excess_of_the_least_direct_gap_over_the_band_gap_by_DD-RSH-CAM_in_eV": 0, "electronic_permittivity_by_r²SCAN": 9.21, "inverse_range_of_the_screening_in_Å⁻¹": 1.12}, "structure": {"cell": {"a": 4.377, "b": 13.18, "c": 6.246}, "sites": [["In", "4d", 0, 0.16, 0], ["Te", "2a", 0, 0, 0.2784], ["Te", "4d", 0, 0.3502, 0.2086]], "relaxed_in": "r²SCAN+rVV10", "starting_structure": "a calculated one from the Materials Project"}, "notes_on_the_results": {"notes": ["The DFT code calculated the crystal as relaxed in r²SCAN+rVV10, with no atom moved, and made its orbitals self-consistent in the dielectric-dependent hybrid DD-RSH-CAM. Here its share of exact exchange falls from 100% at short range to 10.9% at long range, and the rest is PBE's. The share is half way down when two electrons are 0.43 Å apart.", "The share at long range is the inverse of the electronic permittivity, which by perturbation theory in r²SCAN is 9.21, the mean of the principal values 9.18, 9.20 and 9.25.", "The inverse range, μ = 1.12 Å⁻¹, is fitted to the screening, as calculated at 758 wavevectors in the random-phase approximation on r²SCAN's bands.", "Band gap in DD-RSH-CAM, with spin–orbit coupling: 1.02 eV, direct, at Γ. Without the coupling the band gap is 1.09 eV, and indirect."]}, "run_times": {"this_calculation": ["r²SCAN DFPT permittivity and Born charges with their ground state (5 atoms, 192 k-points, 2,688-point k-mesh for the field's response in a reduced basis): 13 min on 16 vCPUs (AMD EPYC).", "RPA@r²SCAN dielectric matrix at one q-point with its ground state (5 atoms, 4 k-points, 752 empty bands, 150 eV screening cutoff): 19 s on 16 vCPUs (Intel Xeon).", "DD-RSH-CAM single point (5 atoms, 72 k-points): 56 s on 16 vCPUs (AMD EPYC).", "DD-RSH-CAM's screened stand-in single point with band energies (5 atoms, 72 k-points, bands at 3 k-points): 90 s on 16 vCPUs (AMD EPYC).", "r²SCAN+SOC single point with band energies (5 atoms, 64 k-points, with a search for the band edges over many further k-points): 39 s on 16 vCPUs (AMD EPYC).", "DD-RSH-CAM+SOC single point (5 atoms, 72 k-points): 4.7 min on 16 vCPUs (AMD EPYC).", "DD-RSH-CAM's screened stand-in+SOC single point with band energies (5 atoms, 72 k-points, bands at 1 k-point): 8.7 min on 16 vCPUs (Intel Xeon).", "Together these used 7.9 vCPU-hours."]}}